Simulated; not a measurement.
{"formula": "Gd2Ir3Ge5", "space_group": "Ibam", "property": "Bader charges", "method": {"name": "r²SCAN, with Bader's analysis of the density", "program": "our DFT code", "known_error": "In our tests on over 100 crystals, our DFT code's and VASP's mean charges of an element differed by 0.01 e in the median, and by about 0.3 e at most, in perchlorates, where our DFT code's match a calculation with all the electrons."}, "notes": ["Sites are numbered by element in the order of the structure's list, and are given only where an element's atoms differ by 0.05 e or more.", "A Bader charge is not an oxidation state: in a salt it's usually smaller, and in an alloy it also counts how the atoms share the space.", "Our own script averages the atoms' charges, and gives any maximum of the density on a bond between two like atoms of a non-metal or metalloid to those atoms.", "Electrons between the atoms, as in an electride, count as an atom's unless the density has a maximum there.", "The values leave out spin–orbit coupling.", "The remaining notes are on the crystal's structure and ground state.", "r²SCAN can choose the wrong magnetic order in a metal."], "caution": "The crystal's structure or ground state is in some doubt; see the notes after the results.", "values": {"mean_charges_e": {"Gd": 1.66, "Ir": -1.2, "Ge": 0.06}, "charges_of_unlike_sites_e": {"Ir1": -0.93, "Ir2": -1.33, "Ge1": 0.16, "Ge2": 0.08, "Ge3": -0.02}, "mean_basin_volumes_Å3": {"Gd": 17.1, "Ir": 22.1, "Ge": 16.1}}, "structure": {"cell": {"a": 10.201, "b": 11.777, "c": 6.02}, "sites": [["Gd", "8j", 0.2264, 0.3665, 0], ["Ir", "4a", 0, 0, 0.25], ["Ir", "8j", 0.1112, 0.6419, 0], ["Ge", "4b", 0.5, 0, 0.25], ["Ge", "8g", 0, 0.2241, 0.25], ["Ge", "8j", 0.1608, 0.0989, 0]], "relaxed_in": "r²SCAN", "starting_structure": "a calculated one from the Open Quantum Materials Database"}, "ground_state": {"method": "r²SCAN", "program": "our DFT code", "energy_above_hull_meV_per_atom": 0, "magnetic_order": "antiferromagnetic", "kind_of_order_is_decided_in_this_method": false}, "notes_on_the_results": {"notes": ["The remaining notes are on the crystal's structure and ground state.", "The magnetic order is undecided, since the lowest states are too close to rank with confidence."]}, "run_times": {"this_property": ["Our DFT code, r²SCAN single point with Bader charges (20 atoms, 288 k-points, spin-polarised): 2.7 min on 16 vCPUs (AMD EPYC)."]}}